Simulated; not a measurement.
{"formula": "As2Te3", "space_group": "R-3m", "property": "a calculation that gave no result", "of": {"calculation": "band gap's change with temperature"}, "method": {"name": "the non-adiabatic theory of Allen, Heine and Cardona, with r²SCAN's electrons and harmonic phonons from displaced atoms in a supercell", "program": "VASP 6.6.1, and our DFT code for the ground state and the response to a field"}, "notes": ["The remaining notes are on the crystal's structure and ground state.", "A real form can lie above another if it is made at high pressure or temperature. DFT can also misrank two forms, as r²SCAN puts rutile above anatase, and hcp Co above bcc.", "The ground state's two gaps alone don't show whether spin–orbit coupling has inverted the bands."], "caution": "Some of these results are doubtful; see the notes after them.", "structure": {"cell": {"a": 4.048, "c": 29.965}, "sites": [["As", "6c", 0, 0, 0.3949], ["Te", "3a", 0, 0, 0], ["Te", "6c", 0, 0, 0.2188]], "relaxed_in": "r²SCAN+rVV10", "starting_structure": "a calculated one from the Materials Project"}, "ground_state": {"method": "r²SCAN+rVV10", "program": "our DFT code", "energy_above_hull_meV_per_atom": 17, "magnetic_order": "none"}, "notes_on_the_results": {"notes": ["In r²SCAN it has an imaginary phonon, of 2i meV, away from Γ, so there are no harmonic vibrations to average over. So soft a mode depends on the functional and the meshes, and needn't mean that the crystal distorts. That phonon's wave vector is (0, 0.5, 1), in the reciprocal axes of the cell that is given. In a first supercell, of 135 atoms, a phonon branch came out imaginary or nearly so between the calculated wave vectors, so the run was repeated in one of 240 atoms, whose result this is. In the first supercell the gap's shifts at a fixed lattice, at 0 and 300 K, were −16 and +61 meV, with a slope of +0.242 meV/K, and may be far off.", "The vibrations are calculated without rVV10, in the cell that was relaxed with it, so this may come from the calculation and not from the crystal.", "The gap is narrower than any on which the supercell's one wave vector has been tested, so that may screen the vibrations wrongly.", "The remaining notes are on the crystal's structure and ground state.", "The crystal lies 17 meV per atom above another structure of this formula, a measured one (COD 9017478) in space group C2/m, whose strongest bonds, judged by their lengths, form chains.", "In r²SCAN+rVV10, a gap as narrow as this crystal's is often half the real one, or less."]}, "run_times": {"this_calculation": ["Our DFT code, r²SCAN single point (5 atoms, 338 k-points): 8 s on 4 vCPUs (AMD EPYC).", "Our DFT code, r²SCAN DFPT permittivity and Born charges with their ground state (5 atoms, 338 k-points, 800-point k-mesh for the density and further k-points of its own for the field's response): 65 s on 16 vCPUs (Intel Xeon).", "The learned potential PET-OMAD, relaxation, and quasi-harmonic phonons in supercells (5-atom unit cell): 45 s on 4 vCPUs (AMD EPYC).", "Our DFT code, r²SCAN+rVV10 single point, 4 runs (5 atoms, 338 k-points): 8 to 10 s each on 4 vCPUs (AMD EPYC), summing to 35 s.", "Our DFT code, r²SCAN+rVV10 single point with band energies, 4 runs (5 atoms): from 11 s (200 k-points, bands at 108 k-points) to 13 s (169 k-points, bands at 108 k-points) on 4 vCPUs (AMD EPYC), summing to 49 s."]}}